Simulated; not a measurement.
{"film": "amorphous Ge₂As₃Se₅", "guest": "Ca", "charge": "0", "method": "Plane-wave PAW DFT in our DFT code, at Γ, in fixed periodic cells with one added atom of the guest. Many starts were proposed by a learned potential, and r²SCAN found every structure here, with a cutoff of 330 eV, coarse grids and a held total spin. Energies are single points at those structures, with a free spin and the program's search for lower electronic states, in r²SCAN, r²SCAN+rVV10 and PBEsol at 570 eV, and in HSE06 and DD-PBE0 at 510 eV. (The cutoffs are smooth, and the program's warnings quote their upper ends, 10% higher.) Another method may prefer another site, spin or path than r²SCAN's. DD-PBE0 is PBE0 with 1/ε∞ of exact exchange, here 0.14. A full shell with a wide gap was tested for a magnetic state only in r²SCAN. There is no spin–orbit coupling, and no thermal or zero-point term. A cell's highest filled and lowest empty Kohn–Sham levels are given where they lie at the guest, shifted for its images, which can put them outside the gap.", "cells": "The film is modelled by 6 periodic cells, with no surface, which were chosen from 10 for a low energy and a wide gap. First a learned NEP potential quenched them from the melt at a median rate of about 0.5 K/ps under 0.3 GPa, and the learned PET-MAD-S 1.6 annealed those. r²SCAN, in an earlier build of our DFT code, then aged each by keeping whichever of over 100 local disturbances lowered it, and r²SCAN+rVV10 relaxed it to zero stress. This record uses 2 of them.", "check_against_measurements": "This film and charge haven't been checked. In the method's main check, which it missed, singly charged ions' barriers in SiO₂ and As₂Se₃ were about a quarter too low. Six looser comparisons were from 56% too low to 31% too high, and four disputed or doubtful measurements were missed by factors of 2 to 9.", "known_errors": "Cells' barriers scatter by a median 21% of their mean. A missed chain leaves a barrier too high, and a missed site too low. Searched twice as hard from another seed, 11 barriers under 2.8 eV moved by a mean of 7% (37% at worst). Higher ones are usually too high: 11 moved by a mean of 12% (39% at worst), mostly downwards. The RPA, at r²SCAN's structures, differed from 113 full shells' barriers by a mean of 4%, and VASP's r²SCAN from 14 barriers by 1%. In cells four times as large, 9 barriers at charge +1 moved by a mean of 1.4%, and 3 other saddles weren't found again. Real films have rarer and deeper traps, and other defects, than a few small cells do.", "film_alone": {"atoms_in_a_cell": {"As": 30, "Ge": 20, "Se": 50}, "density_g_per_cm3": 4.48, "r²SCAN_permittivity_at_Γ_as_a_median_of_three_cells": {"static": 9.21, "optical": 6.99}, "gap_at_Γ_eV": {"r²SCAN": 1.32, "r²SCAN+rVV10": 1.31, "PBEsol": 1.06, "HSE06": 1.78, "DD-PBE0": 1.85}, "flaws_summed_over_these_cells": {"As with 4 bonds": 1, "Ge with 3 bonds": 2, "Ge with 2 bonds": 2, "Se with 3 bonds": 3, "Se with 1 bonds": 2}}, "definitions": "A cell's barrier is the highest top on the lowest chain of hops found that takes the guest from its lowest site to a site at least 10 Å away, and counts from the lowest site. The search, in r²SCAN, pulled the guest from the low sites in many directions, ran elastic bands between some of them, converged the saddles that mattered, and relaxed to both sides of each. The other methods were run only at the first site and r²SCAN's one or two highest tops, so they can miss their own highest. It's that atom's own barrier, with no field and no other defect. The charge is the whole cell's, and the barrier has no correction for its images. The film's strain energy is that of its atoms as they stand, with the guest taken away, over the untouched film. Its lasting change compares the last site with the first, each emptied and relaxed. Two of the film's atoms count as bonded up to 0.33 Å over their covalent radii's sum, unless both are Si, Ge, B or P and they share two or more N, O or C neighbours. A bond is listed as broken or made only if their distance also changes by over 0.5 Å, and a metal's contacts with metals, Si or Ge aren't listed.", "this_charge's_mean_energy_over_the_stablest_at_mid-gap_eV": {"r²SCAN": 0.0, "HSE06": 0.0}, "mean_barrier_eV": {"r²SCAN": 1.23, "r²SCAN+rVV10": 1.24, "PBEsol": 1.09, "HSE06": 1.24, "DD-PBE0": 1.18}, "methods_spread_percent_of_r²SCAN's": 12, "methods_agree_on_the_cells'_order": true, "rates": {"about": "log₁₀ of the rate a second of such a move, from each method's mean barrier, with an assumed prefactor of 10¹³ a second, no field, and the film and the charge unchanged. An error of 0.2 eV is 1.5 powers of ten at 400 °C.", "100 °C": {"r²SCAN": -3.6, "r²SCAN+rVV10": -3.7, "PBEsol": -1.7, "HSE06": -3.7, "DD-PBE0": -2.9, "r²SCAN's_slowest_and_fastest_cells": [-7.3, 0.1]}, "400 °C": {"r²SCAN": 3.8, "r²SCAN+rVV10": 3.7, "PBEsol": 4.8, "HSE06": 3.7, "DD-PBE0": 4.2, "r²SCAN's_slowest_and_fastest_cells": [1.7, 5.9]}}, "by_cell": {"cell 1": {"search": "105 pulls and 8 bands met 85 sites and 16 converged saddles, in 8,237 force calls, of which the last 3,999 gained little or nothing.", "barrier_eV": {"r²SCAN": 1.51, "r²SCAN+rVV10": 1.54, "PBEsol": 1.16, "HSE06": 1.47, "DD-PBE0": 1.4}, "r²SCAN": {"lowest_site": {"film's_bonds_changed": {"broken": {"As–Se": 2}, "made": {"As–As": 1}}, "neighbours_Å": "Se 2.91, Se 2.97, Se 3.06, Se 3.07, Se 3.20, Se 3.28", "guest's_Bader_charge_e": 1.54, "cell's_moment_μB": 0, "film's_strain_energy_eV": 2.13, "atoms_within_3.6_Å_of_the_guest_xyz": "Se -2.17 1.40 -1.34; Se 2.06 -1.26 1.72; Se 2.41 1.55 -1.06; Se -0.76 -2.97 -0.18; Se -0.71 0.26 3.11; Se 0.18 2.97 1.40"}, "highest_top": {"distance_from_the_lowest_site_Å": 8.7, "film's_bonds_changed_since_then": {"made": {"As–Se": 1}}, "neighbours_Å": "Se 2.79, As 2.83, Se 2.84, Se 2.87, Se 3.00", "guest's_Bader_charge_e": 1.47, "cell's_moment_μB": 0, "film's_strain_energy_eV": 2.4, "atoms_within_3.6_Å_of_the_guest_xyz": "Se 1.40 2.41 -0.06; As 1.29 -2.28 -1.06; Se -2.38 -0.50 -1.46; Se -1.46 0.98 2.27; Se 2.15 -1.74 1.15; Ge 0.03 2.80 1.83"}, "hops": [{"top_eV": 1.43, "neighbours_at_the_top_Å": "Se 2.71, Se 2.82, Se 2.93, Se 2.94, Ge 3.22", "next_site_eV": 0.55, "neighbours_there_Å": "Se 2.90, Se 2.92, Se 3.01, Se 3.08, Se 3.14", "guest_moves_Å": 5.6, "film's_largest_move_Å": 1.4, "lesser_sites_passed": 2}, {"top_eV": 0.87, "neighbours_at_the_top_Å": "Se 2.88, Se 2.89, Se 2.93, Se 2.97, As 3.05, Se 3.50", "next_site_eV": 0.71, "neighbours_there_Å": "Se 2.91, Se 2.97, Se 2.98, As 3.02, Se 3.04, Se 3.07, Se 3.10", "guest_moves_Å": 2.9, "film's_largest_move_Å": 1.6}, {"top_eV": 1.51, "neighbours_at_the_top_Å": "Se 2.79, As 2.83, Se 2.84, Se 2.87, Se 3.00", "next_site_eV": 0.99, "neighbours_there_Å": "Se 2.80, Se 2.83, Se 2.92, As 3.03, Se 3.27, Se 3.37", "guest_moves_Å": 3.7, "film's_largest_move_Å": 1.7, "lesser_sites_passed": 1}, {"top_eV": 1.33, "top_is": "a site with next to no barrier beside it", "neighbours_at_the_top_Å": "Se 2.79, Se 2.88, Se 2.88, As 2.98, Se 3.10, Se 3.14, Ge 3.32", "next_site_eV": 1.33, "neighbours_there_Å": "Se 2.79, Se 2.88, Se 2.88, As 2.98, Se 3.10, Se 3.14, Ge 3.32", "guest_moves_Å": 1.8, "film's_largest_move_Å": 0.8}], "film's_bonds_changed_at_the_end": {"made": {"As–Se": 1}}, "lasting_change_in_the_film_eV": 0.0}}, "cell 2": {"search": "4 paths that a learned potential proposed, 198 pulls and 8 bands met 134 sites and 31 converged saddles, in 17,677 force calls, of which the last 3,751 gained little or nothing.", "barrier_eV": {"r²SCAN": 0.95, "r²SCAN+rVV10": 0.94, "PBEsol": 1.03, "HSE06": 1.0, "DD-PBE0": 0.97}, "r²SCAN": {"lowest_site": {"film's_bonds_changed": {"broken": {"As–Se": 3, "Se–Se": 1}, "made": {"As–Se": 3}}, "neighbours_Å": "Se 2.88, Se 2.89, Se 2.94, As 2.95, Se 2.98, Se 3.17, As 3.46", "guest's_Bader_charge_e": 1.48, "cell's_moment_μB": 0, "film's_strain_energy_eV": 1.63, "atoms_within_3.6_Å_of_the_guest_xyz": "Se 2.68 0.40 0.98; Se -2.33 -1.19 -1.23; Se -0.33 -1.64 2.42; As 0.32 2.85 0.69; Se -0.74 1.59 2.41; Se 1.15 -2.87 -0.69; As 2.17 0.38 -2.67; As 1.81 -0.45 2.99"}, "highest_top": {"distance_from_the_lowest_site_Å": 9.0, "film's_bonds_changed_since_then": {"broken": {"As–Se": 1}, "made": {"As–Se": 1}}, "neighbours_Å": "Se 2.74, Se 2.90, Se 2.95, As 3.08", "guest's_Bader_charge_e": 1.53, "cell's_moment_μB": 0, "film's_strain_energy_eV": 1.5, "atoms_within_3.6_Å_of_the_guest_xyz": "Se 1.85 0.54 -1.95; Se -2.52 -1.24 -0.72; Se 2.10 0.04 2.07; As -2.04 1.12 2.01"}, "hops": [{"top_eV": 0.49, "neighbours_at_the_top_Å": "Se 2.80, Se 2.88, Se 2.94, As 3.05, Ge 3.13, As 3.23", "next_site_eV": 0.15, "neighbours_there_Å": "Se 2.82, Se 3.06, Ge 3.08, Se 3.11, Se 3.21, As 3.23, As 3.29, Se 3.53", "guest_moves_Å": 3.5, "film's_largest_move_Å": 1.0}, {"top_eV": 0.88, "neighbours_at_the_top_Å": "As 2.87, Se 2.89, Se 2.93, Se 2.96, As 2.99", "next_site_eV": 0.67, "neighbours_there_Å": "Se 2.93, Se 2.96, Se 3.08, Se 3.10, As 3.23, Se 3.27", "guest_moves_Å": 4.8, "film's_largest_move_Å": 1.3, "lesser_sites_passed": 2}, {"top_eV": 0.95, "neighbours_at_the_top_Å": "Se 2.74, Se 2.90, Se 2.95, As 3.08", "next_site_eV": 0.16, "neighbours_there_Å": "Se 2.83, Se 2.94, Se 2.95, Se 3.15, Se 3.24, Se 3.24, As 3.30, Ge 3.44", "guest_moves_Å": 4.8, "film's_largest_move_Å": 1.1, "lesser_sites_passed": 1}], "film's_bonds_changed_at_the_end": {"broken": {"As–Se": 1}, "made": {"As–Se": 1}}, "lasting_change_in_the_film_eV": 0.03}}}, "doubts": ["Some of these results are doubtful; see the notes after them."], "notes_on_the_results": {"doubts": ["At the lowest site in cell 1, the guest binds to or undoes a flaw of the cell's own (Ge with 2 bonds), which may hold some of the charge, and may be rarer in a real film.", "At the lowest site in cell 2, the guest binds to or undoes a flaw of the cell's own (Se with 1 bonds, Se with 3 bonds), which may hold some of the charge, and may be rarer in a real film."]}, "run_times": ["further relaxations at one charge, in r²SCAN at the searches' cutoff, in our DFT code, 2 runs (101 atoms): 154 to 185 s each on one H100.", "a stretch of the search for hops, in r²SCAN at the searches' cutoff, in our DFT code, 3 runs (101 atoms): 476 to 1,444 s each on one H100.", "single points in r²SCAN, with the search for lower states, in our DFT code, 6 runs (100 to 101 atoms): 364 to 2,915 s each on 8 vCPUs (AMD EPYC 9755).", "single points in r²SCAN, then r²SCAN+rVV10, then PBEsol, with the search for lower states, in our DFT code, 6 runs (101 atoms): 366 to 685 s each on 8 vCPUs (AMD EPYC 9755).", "single points in HSE06, then DD-PBE0, with the search for lower states, in our DFT code, 6 runs (101 atoms): 45 to 69 s each on one H100.", "relaxations of the film with the guest taken out, in r²SCAN at the searches' cutoff, in our DFT code, 2 runs (100 atoms): 1,384 to 2,563 s each on 4 vCPUs (AMD EPYC 9755).", "searches for saddles and their ends with a learned potential, and not DFT, 2 runs (101 atoms): 575 to 624 s each on one shared H100.", "saddles from proposed paths, in r²SCAN at the searches' cutoff, in our DFT code (101 atoms): 184 s on one H100."]}